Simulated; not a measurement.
{"formula": "SiC", "crystal": "3C-SiC", "space_group": "F-43m", "property": "how much a point defect lowers the lattice thermal conductivity", "of": {"defect": "O on C's site", "site": "4c (0.25, 0.25, 0.25)", "charge": 2, "unpaired_electrons": 0, "guest's_distance_from_that_site_in_r²SCAN_Å": 0.0, "masses_amu": {"O": 16.0, "C": 12.0}, "1e20_per_cm3_as_percent_of_the_atoms": 0.1}, "series": ["Defects on C's site in 3C-SiC, at a charge of +2, as scatterers of heat", "O on C's site in 3C-SiC, at each charge, as a scatterer of heat", "O on C's site in different crystals, at a charge of +2, as a scatterer of heat"], "method": {"programs": "VASP 6.6.1 for the forces, phono3py 4.13 for three-phonon scattering and the Boltzmann equation, FourPhonon 1.3 for four-phonon scattering, and our own scripts for the sum over the three lowest branches, isotope scattering (by Tamura's formula), relaxations, force constants and T-matrix", "steps": ["The defect's spin and starting structure were taken from a separate search of ours in VASP, among several structures. By that search's energies in r²SCAN, set against HSE06's band edges, this is its stable charge for Fermi levels from 0 to 1.93 eV above the valence-band top, in a gap of 2.23 eV.", "It was relaxed in r²SCAN in supercells of 64 and 216 sites, and from r²SCAN's structure in HSE06 and in PBEsol in 64, each at that method's own lattice constants, in a uniform background charge. Since one k-point can distort a defect in the small supercell, r²SCAN relaxed it there with 4 symmetric ones, and the force that one alone then leaves was taken out of the other two methods' relaxations. Its distances and stretching constants are given for the large supercell in r²SCAN, and for the small one in the other two.", "In each of those, force constants were calculated for the guest and its first neighbours, and for any far-moved or spin-bearing atoms and their neighbours, by moves of ±0.02 Å, with symmetry used for equivalent atoms. In r²SCAN's small supercell that was done for the nearest 17 atoms, out to about the second neighbours, and every method takes the outer ones' part from there. HSE06 and PBEsol take the change from the small supercell to the large one from r²SCAN. Further out, to about 8 Å, the change in the force constants comes from the defect's strain and the pure crystal's third-order constants.", "Each phonon's rate of scattering is the T-matrix's, which holds to all orders for one defect in an endless crystal (after Mingo and others, 2010). It's averaged over the defect's orientations, multiplied by the concentration, and added to the phonon's other rates. A rate that is given for a frequency is a weighted mean over the phonons within about 12% of it, each scaled to it as the fourth power (or within about 20% and as the square, for the pure crystal's). So near a sharp resonance it can be far from the rate at that very frequency. Mass and bonds interfere, so their separate parts don't add up to the whole. A resonance here is a frequency at which one scattering channel's phase shift rises through an odd multiple of π/2, where that channel scatters as strongly as it can. It may be sharp or very broad, and is counted only if the shift goes on by at least 0.1π before it falls back. The shifts are found with the crystal's spectrum smoothed over about 0.2% of its highest frequency, so a resonance that needs a sharper feature of that spectrum, such as a flat band's edge, isn't counted. In 200 tests on coarser grids of frequencies and wavevectors, 96% gave the same result within 3%. In the others the lowest resonance moved by up to 60%, or was found on only one grid.", "The pure crystal was relaxed in each method, at 0 K and with no thermal expansion. HSE06's was relaxed in r²SCAN with the hybrid's change in the forces and stress added, as found in a supercell of 64 atoms.", "Its harmonic force constants come from moving each atom by ±0.02 Å, in r²SCAN in a supercell of 216 atoms. HSE06's and PBEsol's are those, plus the method's own difference from r²SCAN in 64 atoms. Each supercell has one k-point, away from Γ, and a cutoff of 420 eV. The dipoles' long-range part has VASP's Born charges in PBEsol, and the electronic permittivity in r²SCAN from our DFT code. It's multiplied by 1.02 in HSE06 and 0.92 in PBEsol, as fitted to their distant force constants.", "Its third- and fourth-order constants were fitted to the forces in small, randomly shaken supercells, in r²SCAN and in PBEsol. HSE06 has no fit of its own. It takes r²SCAN's, with the third order multiplied by 1.02, the ratio of the two methods' cubic forces in one shaken supercell.", "The conductivity is the lattice's alone, with three-phonon, four-phonon and natural isotope scattering, and is a mean over directions unless one is named. Relaxation times were summed over a mesh of 29,791 wavevectors, except in the three lowest branches, which our own script summed over 6,000 distinct ones that crowd towards Γ. There the three- and four-phonon rates are interpolated, with the three-phonon ones near Γ calculated on meshes two and four times as fine. For longer waves than were calculated, both are taken to fall as the square of the frequency. What the full solution of the Boltzmann equation adds to the relaxation times' result was taken from a mesh of 9,261 wavevectors, and the tunnelling between branches was added."], "known_error": "This method missed our pass mark against measurements at 300 K. For 11 impurities that give few free carriers, r²SCAN's added thermal resistivity is typically off by a factor of 1.6, either way, where the mark was 1.5. The worst three are off by 2.5 to 3, and the conductivity itself typically by 22%. Of 21 pairs of their samples that differ clearly, 15 are in the right order. A twelfth impurity gave no result. It's much worse for dopants that give free carriers. For five in Si, 3C-SiC and GaN, the measured added resistivity is typically four times r²SCAN's, and can be far more, probably because the carriers' own scattering is left out. So these values aren't those of a crystal with that many free carriers. The change in the force constants is cut off beyond the nearest atoms, in every method alike. Against r²SCAN's own forces for a frozen sound wave, on ten dopants, that put the bonds' part of the scattering off by about 10% in the middle of the acoustic band, and by a typical factor of 1.5 (2.7 at worst) at the lowest frequencies tested, either way. Against published calculations of 12 defects, r²SCAN's added resistivity is within 40% for nine. For three shallow dopants it's about two to four times smaller than theirs, which we haven't explained."}, "results": {"r²SCAN": {"mean_conductivity_at_300_K_without_free_carriers_W_per_m_K": {"pure": 477, "1e17 per cm³": 476, "1e18 per cm³": 469, "1e19 per cm³": 418, "1e20 per cm³": 267, "1e21 per cm³": 113}, "defects_per_cm3_that_lower_it_by": {"a tenth": 7.5e+18, "half": 1.4e+20}, "with_1e20_defects_per_cm3": {"fall_at_300_K_percent": 44, "added_thermal_resistivity_at_300_K_m_K_per_kW": 1.6, "conductivity_at_300_K_with_part_of_the_scattering_W_per_m_K": {"the change of mass alone": 471, "the change of the bonds alone": 255}, "other_conductivities_W_per_m_K": {"at 200 K": {"pure": 921, "with_defects": 407}, "at 400 K": {"pure": 317, "with_defects": 203}, "at 600 K": {"pure": 190, "with_defects": 139}, "with boundaries that limit free paths to 20 nm, at 300 K": {"pure": 37.9, "with_defects": 32.5}, "with boundaries that limit free paths to 100 nm, at 300 K": {"pure": 115, "with_defects": 77.8}, "with boundaries that limit free paths to 1000 nm, at 300 K": {"pure": 282, "with_defects": 144}}, "below_which_half_of_the_heat_is_carried_by_relaxation_times_at_300_K": {"frequency_THz": {"pure": 5.7}, "free_path_nm": {"pure": 470}}, "mean_scattering_rates_of_phonons_at_300_K_per_ns": {"2 THz": {"by_the_defects": 0.17, "by_their_mass_alone": 0.0013, "by_their_bonds_alone": 0.17, "in_the_pure_crystal": 1.9}, "3 THz": {"by_the_defects": 1.1, "by_their_mass_alone": 0.007, "by_their_bonds_alone": 1.1, "in_the_pure_crystal": 9.2}, "4 THz": {"by_the_defects": 6.2, "by_their_mass_alone": 0.024, "by_their_bonds_alone": 5.9, "in_the_pure_crystal": 8.1}, "6 THz": {"by_the_defects": 270, "by_their_mass_alone": 0.14, "by_their_bonds_alone": 250, "in_the_pure_crystal": 25}, "8 THz": {"by_the_defects": 49, "by_their_mass_alone": 0.67, "by_their_bonds_alone": 64, "in_the_pure_crystal": 28}, "12 THz": {"by_the_defects": 60, "by_their_mass_alone": 0.87, "by_their_bonds_alone": 93, "in_the_pure_crystal": 100}}}, "lowest_resonance": {"frequency_THz": 6.2}, "the_guest's_neighbours": [{"to": "4 Si", "distance_Å": 2.01, "stretching_constant_eV_per_Å2": -2.4}], "C's_neighbours_in_the_pure_crystal": [{"to": "4 Si", "distance_Å": 1.89, "stretching_constant_eV_per_Å2": 10.0}], "principal_stiffnesses_against_moving_that_atom_alone_eV_per_Å2": {"O": [8.5, 8.5, 8.5], "C in the pure crystal": [25.4, 25.4, 25.4]}}, "HSE06": {"mean_conductivity_at_300_K_without_free_carriers_W_per_m_K": {"pure": 517, "1e17 per cm³": 516, "1e18 per cm³": 507, "1e19 per cm³": 449, "1e20 per cm³": 281, "1e21 per cm³": 119}, "defects_per_cm3_that_lower_it_by": {"a tenth": 6.8e+18, "half": 1.3e+20}, "with_1e20_defects_per_cm3": {"fall_at_300_K_percent": 46, "added_thermal_resistivity_at_300_K_m_K_per_kW": 1.6, "conductivity_at_300_K_with_part_of_the_scattering_W_per_m_K": {"the change of mass alone": 510, "the change of the bonds alone": 270}, "other_conductivities_W_per_m_K": {"at 200 K": {"pure": 986, "with_defects": 427}, "at 400 K": {"pure": 344, "with_defects": 213}, "at 600 K": {"pure": 207, "with_defects": 147}, "with boundaries that limit free paths to 20 nm, at 300 K": {"pure": 39.1, "with_defects": 33.1}, "with boundaries that limit free paths to 100 nm, at 300 K": {"pure": 121, "with_defects": 79.8}, "with boundaries that limit free paths to 1000 nm, at 300 K": {"pure": 305, "with_defects": 150}}, "below_which_half_of_the_heat_is_carried_by_relaxation_times_at_300_K": {"frequency_THz": {"pure": 5.8}, "free_path_nm": {"pure": 510}}, "mean_scattering_rates_of_phonons_at_300_K_per_ns": {"2 THz": {"by_the_defects": 0.14, "by_their_mass_alone": 0.0013, "by_their_bonds_alone": 0.14, "in_the_pure_crystal": 1.9}, "3 THz": {"by_the_defects": 0.97, "by_their_mass_alone": 0.007, "by_their_bonds_alone": 0.96, "in_the_pure_crystal": 8.5}, "4 THz": {"by_the_defects": 5.1, "by_their_mass_alone": 0.024, "by_their_bonds_alone": 4.9, "in_the_pure_crystal": 7.4}, "6 THz": {"by_the_defects": 230, "by_their_mass_alone": 0.15, "by_their_bonds_alone": 210, "in_the_pure_crystal": 22}, "8 THz": {"by_the_defects": 54, "by_their_mass_alone": 0.69, "by_their_bonds_alone": 68, "in_the_pure_crystal": 28}, "12 THz": {"by_the_defects": 69, "by_their_mass_alone": 0.9, "by_their_bonds_alone": 93, "in_the_pure_crystal": 91}}}, "lowest_resonance": {"frequency_THz": 6.3}, "the_guest's_neighbours": [{"to": "4 Si", "distance_Å": 1.99, "stretching_constant_eV_per_Å2": -2.2}], "C's_neighbours_in_the_pure_crystal": [{"to": "4 Si", "distance_Å": 1.88, "stretching_constant_eV_per_Å2": 10.5}], "principal_stiffnesses_against_moving_that_atom_alone_eV_per_Å2": {"O": [9.0, 9.0, 9.0], "C in the pure crystal": [26.1, 26.1, 26.1]}}, "PBEsol": {"mean_conductivity_at_300_K_without_free_carriers_W_per_m_K": {"pure": 463, "1e17 per cm³": 462, "1e18 per cm³": 456, "1e19 per cm³": 410, "1e20 per cm³": 261, "1e21 per cm³": 115}, "defects_per_cm3_that_lower_it_by": {"a tenth": 8.6e+18, "half": 1.5e+20}, "with_1e20_defects_per_cm3": {"fall_at_300_K_percent": 44, "added_thermal_resistivity_at_300_K_m_K_per_kW": 1.7, "conductivity_at_300_K_with_part_of_the_scattering_W_per_m_K": {"the change of mass alone": 457, "the change of the bonds alone": 254}, "other_conductivities_W_per_m_K": {"at 200 K": {"pure": 892, "with_defects": 410}, "at 400 K": {"pure": 306, "with_defects": 196}, "at 600 K": {"pure": 182, "with_defects": 133}, "with boundaries that limit free paths to 20 nm, at 300 K": {"pure": 37.5, "with_defects": 31.6}, "with boundaries that limit free paths to 100 nm, at 300 K": {"pure": 113, "with_defects": 74.8}, "with boundaries that limit free paths to 1000 nm, at 300 K": {"pure": 279, "with_defects": 143}}, "below_which_half_of_the_heat_is_carried_by_relaxation_times_at_300_K": {"frequency_THz": {"pure": 5.5}, "free_path_nm": {"pure": 510}}, "mean_scattering_rates_of_phonons_at_300_K_per_ns": {"2 THz": {"by_the_defects": 0.13, "by_their_mass_alone": 0.0015, "by_their_bonds_alone": 0.13, "in_the_pure_crystal": 2.6}, "3 THz": {"by_the_defects": 0.86, "by_their_mass_alone": 0.0081, "by_their_bonds_alone": 0.85, "in_the_pure_crystal": 8.7}, "4 THz": {"by_the_defects": 4.2, "by_their_mass_alone": 0.028, "by_their_bonds_alone": 4.2, "in_the_pure_crystal": 7.2}, "6 THz": {"by_the_defects": 160, "by_their_mass_alone": 0.18, "by_their_bonds_alone": 140, "in_the_pure_crystal": 25}, "8 THz": {"by_the_defects": 59, "by_their_mass_alone": 0.87, "by_their_bonds_alone": 72, "in_the_pure_crystal": 32}, "12 THz": {"by_the_defects": 63, "by_their_mass_alone": 0.72, "by_their_bonds_alone": 110, "in_the_pure_crystal": 100}}}, "lowest_resonance": {"frequency_THz": 6.4}, "the_guest's_neighbours": [{"to": "4 Si", "distance_Å": 2.0, "stretching_constant_eV_per_Å2": -1.6}], "C's_neighbours_in_the_pure_crystal": [{"to": "4 Si", "distance_Å": 1.89, "stretching_constant_eV_per_Å2": 10.1}], "principal_stiffnesses_against_moving_that_atom_alone_eV_per_Å2": {"O": [8.1, 8.1, 8.1], "C in the pure crystal": [24.3, 24.3, 24.3]}}}, "agreement": "At 300 K, 1e20 of these defects per cm³ lower the mean conductivity by 44% in r²SCAN, 46% in HSE06 and 44% in PBEsol. So the methods agree closely on the added resistivity, whose largest value is 1.02 times the smallest. Beside that of the C that it replaces, the guest's mean stiffness is 67% lower in r²SCAN, 66% lower in HSE06 and 67% lower in PBEsol. In every method the change of the bonds alone scatters more than that of mass. The lowest resonance is at 6.2 THz in r²SCAN, 6.3 THz in HSE06 and 6.4 THz in PBEsol.", "structure": {"host": {"cell_in_Å": {"r²SCAN": {"a": 4.354}, "HSE06": {"a": 4.344}, "PBEsol": {"a": 4.358}}, "sites_in_r²SCAN": [["Si", "4a", 0.0, 0.0, 0.0], ["C", "4c", 0.25, 0.25, 0.25]], "starting_structure": "a measured one from the Crystallography Open Database"}, "the_guest's_place_in_r²SCAN_as_fractions_of_the_cell": [0.25, 0.25, 0.25], "nearby_atoms_in_r²SCAN_in_Å_from_the_guest_with_x_along_a_and_y_in_the_plane_of_a_and_b": [["O", 0.0, 0.0, 0.0], ["Si", -1.16, -1.16, -1.16], ["Si", 1.16, 1.16, -1.16], ["Si", 1.16, -1.16, 1.16], ["Si", -1.16, 1.16, 1.16], ["C", 2.16, 2.16, 0.01], ["C", -2.16, -2.16, 0.01], ["C", -2.16, 0.01, -2.16], ["C", -0.01, 2.16, -2.16], ["C", 2.16, 0.01, 2.16], ["C", -0.01, -2.16, 2.16], ["C", 2.16, -2.16, -0.01], ["C", 0.01, -2.16, -2.16], ["C", 2.16, -0.01, -2.16], ["C", -2.16, 2.16, -0.01], ["C", -2.16, -0.01, 2.16], ["C", 0.01, 2.16, 2.16]]}, "notes": {"on all the methods": ["These values are for this defect alone, spread at random, with no clusters or precipitates. The higher concentrations may be far more than the crystal can dissolve.", "A charged defect comes with free carriers or with other defects that balance its charge, and their own scattering is left out, as is any heat that carriers conduct. For a shallow dopant, the free carriers can scatter more than the dopant does.", "The charge's pull on the ions is included only within the supercell. In 16 tests in r²SCAN, carrying it on to 11 Å by Coulomb's law typically raised the added resistivity by about 10% (from −4 to +21%), so it's probably a little low here, unless other charges screen that pull. The rates at the lowest frequencies typically rose by half, and at most nearly threefold, while some others fell. In 56 more tests it moved the lowest resonance by over 10% in about a tenth, and at most by a factor of two.", "Spin–orbit coupling is left out.", "In r²SCAN, the added resistivity at 1e20 per cm³ changes by 4.3% without the finest mesh of wavevectors, by relaxation times, and by 3.2% if the second neighbours' own force constants come from the strain alone.", "The pure crystal's own force constants and scattering rates were calculated once beforehand, in 93 core-hours, which the runs below leave out.", "VASP prints its BRMIX warning once in a charged cell's first, rough run, since that starts from neutral atoms' density. That one is harmless."]}, "run_times": ["r²SCAN relaxation in VASP, 2 runs (64 to 216 atoms): 306 to 1,581 s each on 32 vCPUs (AMD EPYC, Intel Xeon).", "r²SCAN relaxation in VASP (64 atoms): 39 s on 16 vCPUs (AMD EPYC).", "r²SCAN force constants in VASP (64 atoms): 417 s on 16 vCPUs (AMD EPYC).", "the change in the force constants, and the supercell's stability, 4 runs: 2 to 3 s each on 4 vCPUs (AMD EPYC).", "r²SCAN force constants in VASP, 2 runs (216 atoms): 691 to 1,424 s each on 32 vCPUs (AMD EPYC, Intel Xeon).", "the T-matrix, and the Boltzmann equation in phono3py, 3 runs: 304 to 486 s each on 16 vCPUs (AMD EPYC, Intel Xeon).", "the scattering's phase shifts, for any resonances, 3 runs: 83 to 98 s each on 16 vCPUs (AMD EPYC).", "HSE06 relaxation in VASP (64 atoms): 185 s on 16 vCPUs (AMD EPYC).", "HSE06 force constants in VASP (64 atoms): 566 s on 16 vCPUs (AMD EPYC).", "PBEsol relaxation in VASP (64 atoms): 53 s on 16 vCPUs (AMD EPYC).", "PBEsol force constants in VASP (64 atoms): 160 s on 16 vCPUs (AMD EPYC)."]}